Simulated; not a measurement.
{"formula": "CrMn2Si6", "space_group": "C222", "property": "electric field gradients and quadrupole couplings", "method": {"name": "r²SCAN", "program": "dft", "known_error": "In our tests on 74 crystals, none a known magnet or with a U, 83 quadrupole couplings lay typically 10% from the measured ones, but small ones can be far off, and in four salts with nearly degenerate d orbitals Fe's Mössbauer splittings were mostly 1.6 to 3 times too large."}, "notes": ["The gradients are for atoms at rest. Vzz is the tensor's principal value of largest size. A coupling is the size of eQVzz/h, for the isotope's tabulated quadrupole moment Q (Stone, IAEA, INDC(NDS)-0833, 2021). A site's number counts its element's sites in the structure's order.", "The gradients are those of the magnetic state, whose order, uneven filling of the orbitals or slight distortion can give a site a gradient or an asymmetry that the structure's symmetry forbids. Where it makes a site's atoms differ, the largest is given. An NQR line leaves out the hyperfine field of that order, which would split it.", "The remaining notes are on the crystal's structure and ground state.", "r²SCAN puts the magnetic metals Cr, Fe and Co too low in energy beside many of their compounds, so one that has been made can seem unstable, most of all where that element is among its competing phases.", "r²SCAN can choose the wrong magnetic order, or give one to a crystal that really has none."], "caution": "Some of these results are doubtful; see the notes after them.", "values": {"sites": {"Cr": {"Vzz_1e21_V_per_m2": 2.05, "asymmetry": 0.87, "isotope": "53Cr", "quadrupole_coupling_size_MHz": 7.45, "highest_NQR_line_MHz": 4.16}, "Mn": {"Vzz_1e21_V_per_m2": -0.4, "asymmetry": 0.08, "Vzz_axis": "at 61° to its shortest bond (to Si)", "isotope": "55Mn", "quadrupole_coupling_size_MHz": 3.16, "highest_NQR_line_MHz": 0.947}, "Si1": {"Vzz_1e21_V_per_m2": 1.45, "asymmetry": 0.42}, "Si2": {"Vzz_1e21_V_per_m2": -0.72, "asymmetry": 0.63}}}, "structure": {"cell": {"a": 4.373, "b": 7.481, "c": 6.381}, "sites": [["Cr", "2a", 0, 0, 0], ["Mn", "4k", 0.25, 0.25, 0.6753], ["Si", "4g", 0, 0.3338, 0], ["Si", "8l", 0.25, 0.0843, 0.3346]], "relaxed_in": "r²SCAN", "starting_structure": "a calculated one from the Alexandria database"}, "ground_state": {"method": "r²SCAN", "program": "dft", "energy_above_hull_meV_per_atom": 82, "magnetic_order": "antiferromagnetic"}, "notes_on_the_results": {"notes": ["Among the atoms of Mn, Vzz lies along 2 different directions.", "By Löwdin's projections, Mn's d orbitals hold 6.16 electrons, and dxy + dx²−y² − (dxz + dyz)/2 − dz² is +0.01, with z along the axis of Vzz. These counts move charge from anions to cations, so they compare only between sites with like neighbours, and to about 0.03 electron. A positive imbalance makes Vzz more positive, but uneven p orbitals, which aren't counted, often outweigh it.", "Where the asymmetry is near 1, Vzz's sign and axis say little.", "The remaining notes are on the crystal's structure and ground state.", "Calculated moments can open a gap as narrow as this crystal's in one that is really a metal, as r²SCAN's do in TaSe₂, though a real gap may also be wider."]}, "run_times": {"this_property": ["r²SCAN single point with electric field gradients (18 atoms, 192 k-points, spin-polarised): 22 s on 16 vCPUs (AMD EPYC).", "r²SCAN single point (18 atoms, 192 k-points, spin-polarised): 41 s on 16 vCPUs (Intel Xeon).", "Together these used 17 vCPU-minutes."]}}